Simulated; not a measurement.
{"formula": "Zr4Ti3", "space_group": "P6_3/m", "property": "Bader charges", "method": {"name": "r²SCAN, with Bader's analysis of an all-electron density by linearised augmented plane waves (LAPW), on the structure that was relaxed by PAW", "program": "The DFT code, after a first analysis in the DFT code", "known_error": "LAPW is used since a first analysis by PAW showed a very flat density between the atoms. There a small change of the density can create, remove or multiply the electrons outside the atoms, and the DFT code warns that even a small error or strain can change an atom's charge by over 1 e. We give no figure for LAPW's own error, and these values are for one functional, one volume and one k-mesh, and for its default basis. A larger basis can still change or remove a faint maximum."}, "notes": ["Sites are numbered by element in the order of the structure's list, and are given only where an element's atoms differ by 0.05 e or more.", "A Bader charge is not an oxidation state: in a salt it's usually smaller, and in an alloy it also counts how the atoms share the space.", "Our own script averages the atoms' charges, and gives any maximum of the density on a bond between two like atoms of a non-metal or metalloid to those atoms.", "Electrons between the atoms, as in an electride, count as an atom's unless the density has a maximum there."], "structure": {"cell": {"a": 8.303, "c": 4.886}, "sites": [["Zr", "2c", "1/3", "2/3", 0.25], ["Zr", "6h", 0.4523, 0.0907, 0.25], ["Ti", "6h", 0.0377, 0.8211, 0.25]], "relaxed_in": "r²SCAN", "starting_structure": "a calculated one from the Open Quantum Materials Database"}, "values": {"mean_charges_e": {"Zr": -0.05, "Ti": 0.07}, "charges_of_unlike_sites_e": {"Zr1": -0.52, "Zr2": 0.11}, "mean_basin_volumes_Å3": {"Zr": 23.2, "Ti": 17.7}, "electrons_outside_the_atoms_per_formula_unit": 0.03}, "ground_state": {"method": "r²SCAN", "program": "dft", "energy_above_hull_meV_per_atom": 49, "magnetic_order": "none"}, "notes_on_the_results": {"notes": ["The density has maxima away from the nuclei, whose 0.03 electrons per formula unit belong to no atom.", "Those maxima are faint: on the way to a nearby nucleus the density falls by at most 0.0092%. The charges of a formula unit's atoms add up to the electrons outside the atoms, and so depend on them too.", "A run by PAW on the same build, with a cutoff of 700 eV, has 0.03 electrons per formula unit outside the atoms, and the same charges within 0.01 e."]}, "run_times": {"this_property": ["r²SCAN single point with Bader charges (14 atoms, 360 k-points): 32 s on 16 vCPUs (Intel Xeon).", "r²SCAN all-electron LAPW single point with Bader charges (14 atoms, 360 k-points): 2.5 min on 4 vCPUs (Intel Xeon).", "r²SCAN single point with Bader charges (14 atoms, 360 k-points, 700 eV cutoff): 72 s on 4 vCPUs (Intel Xeon).", "Together these used 23 vCPU-minutes."]}}